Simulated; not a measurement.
{"subject": "A step of wet etching: the Si–H bond of Si(SiH₃)(PH₂)(OH)–H, attacked in water by F⁻, with 3 further water molecules", "context": "The cluster is a free molecule that stands for one site of silicon with phosphorus, with no lattice to hold it. The etchant is met in ammonium fluoride and buffered HF. Clusters and etchants are crossed systematically, so this needn't be a workable etch, and one step's rate isn't a film's etch rate.", "cluster_smiles": "O[Si:1]([SiH3])(P)[H:2]", "etchant_smiles": "[F-:3]", "numbered_atoms": "1 is the centre, 2 leaves it, and 3 or an atom like it attacks. Protons on N, O, S and halogens are free to move, so the names are of the starting forms.", "total_charge": -1, "method": {"search": "A learned potential (OrbMol-v2), with a correction for the solvent that we fitted to DFT, searched at random for the complexes, intermediates and saddles, with protons passing directly or by way of the other molecules. It kept only paths on which the named etchant breaks the named bond, though a water may bind the centre too, and which leave the cluster's other bonds whole. So an attack by another of the molecules, on another bond or on a capping group may be faster. Most of that search ran on a quicker network that we taught to copy the potential, which then refined the lowest. All structures are closed shells, so no path by way of radicals, or of the solid's own electrons and holes, was searched.", "structures_and_vibrations": "B3LYP-D4 in PySCF, in a C-PCM continuum of water with SMD's radii (but at least 2 Å for metals), then converged the lowest candidates, followed each saddle downhill to both its ends by relaxations in short steps, and gave the vibrations, by differences of its forces. Its basis is def2-SVP on H to F, and def2-TZVP on heavier atoms without the main groups' f functions, with diffuse functions on N, chalcogens and halogens. Every structure, vibration and energy here is from DFT or beyond. ", "energies": "Final energies are single points by PySCF, in the def2-TZVPD basis with density fitting, in SMD's continuum of water at 25 °C, with SMD18's radii for Br and I and at least 2 Å for each metal. Elements past Kr have def2's scalar-relativistic core potentials, and there is no other relativity, no spin–orbit coupling and no counterpoise correction. The second continuum is C-PCM, with 1.2 times the van der Waals radii (1.32 Å for H, and at least 2.4 Å for metals) and no surface tensions. The values in a vacuum are on the same structures. There most ions with two or more negative charges don't bind their last electrons, which only the basis holds in. CCSD(T) is a composite estimate of its basis limit in a vacuum, with ωB97M-V's solvation energy added: Hartree–Fock in quadruple zeta, MP2's correlation extrapolated from triple and quadruple zeta (both by PySCF), and Psi4's DLPNO-CCSD(T) less its local MP2 in triple zeta, with its normal cut-offs, but for a tight one on pairs and looser ones on triples. The bases are jun-cc-pV(n+d)Z for H, B to F and Al to Cl, cc-pwCVnZ for the d block, and aug-cc-pwCVnZ less its highest diffuse shell for the heavier p block, with core potentials from Cu on. The d block's outer cores and the heavier p block's d shells are correlated, and other cores are frozen. On 14 small reactions of ours, the local approximation was 0.014 eV (0.6% of their mean size) from canonical CCSD(T) on average, and at most 0.04 eV (3%), and bound every complex a little too weakly.", "charges_and_bond_orders": "Charges, Wiberg's bond orders (both in intrinsic atomic orbitals) and frontier levels are ωB97M-V's in SMD. Atoms are numbered by their lines in that point's own structure, and angles are in degrees.", "free_energies": "A free energy adds to each method's energy the zero-point and thermal terms of a rigid rotor and harmonic oscillator, with Grimme's free-rotor entropy for soft modes, at 1 mol/L. Each state is the lowest arrangement that was found for it, with no symmetry number or entropy of conformers, so values are for one bond. Changes of conformer and of hydrogen bonds, the moves of protons away from an intermediate's centre or within the reactants' and products' complexes, and a metal's uptake of water are all taken to be fast.", "barriers_and_rates": "The barrier is the largest rise in free energy along the path, from the separate reactants, their complex, or any intermediate that is reached before that rise's top. B3LYP-D4, with estimated thermal terms, judges which minima off the path are so reached. But where such a minimum seemed deep enough to raise the barrier, and its way in lay within about 30 kJ/mol of that top, ωB97M-V at 25 °C settles it for all methods. Every method's barrier is along the path that is lowest by ωB97M-V, which needn't be its own lowest. Rates are Eyring's, with no tunnelling or recrossing. The continuum is that of pure water at 25 °C at every temperature, which is a rough stand-in for a hot or concentrated bath, and its own entropy is counted in the energy. Bringing molecules together costs a gas's entropy here, so a barrier from the separate reactants probably grows too fast with temperature, by roughly 15 kJ/mol in 100 K, and these rates give no reliable activation energy."}, "known_errors": "These calculations missed their check against measurements, in every method. On 31 measured rates of molecules in water, ωB97M-V's barriers are 13 kJ/mol (17%) off on average, which is over a hundredfold in rate. It orders 49 of 53 clearly different pairs of molecules' rates rightly, but its differences are about as far off as the measured ones are large. Against 19 etch rates of Si, Ge and their compounds, each taken as one site's barrier, it's 27 kJ/mol (30%) off, and orders only 16 of 21 clear pairs rightly, so it doesn't predict selectivities. Its 22 activation energies are 30 kJ/mol (51%) too low on average. No molecule tested an oxidation, fluoride's attack on Si, or any bond of Si or Ge but Si–O, and nothing tested HfO₂, ZrO₂, a low-k film or any III–V compound but AlN. For Si–Si and Si–H bonds, ωB97M-V's barriers are 4 kJ/mol (5%) off on average against five etch rates of silicon, in baths with no oxidant. In our own tests, three new searches in place of the one, with an earlier and less thorough way of following them up, moved 102 barriers by 4 kJ/mol (6%) on average, 13 of them by over 10, and by at most 26. Converging and vibrating the structures again in a triple-zeta basis on every atom moved 21 smaller cases' barriers by 1.2 kJ/mol (1.4%) on average, and by at most 4. The forces leave out the grid's response. Adding it, on a finer grid, moved 34 structures' free energies by 0.3 kJ/mol on average (0.4% of a typical barrier), and by at most 3.", "separate_reactants": {"about": "The zero of every level is the cluster alone at 1 mol/L, and the etchant together with its waters at 1 mol/L, each in the continuum.", "cluster": {"centre": "Si2", "centre's_charge": 0.83, "centre's_neighbours": [{"atoms": "Si2–H6", "group": "H, which leaves", "length_ang": 1.489, "bond_order": 0.89, "charge": -0.17}, {"atoms": "Si2–O1", "group": "OH", "length_ang": 1.669, "bond_order": 0.74, "charge": -0.91, "hydrogen_bonds_accepted": 0, "angle_from_the_leaving_atom": 110}, {"atoms": "Si2–Si3", "group": "SiH₃", "length_ang": 2.346, "bond_order": 0.97, "charge": 0.37, "angle_from_the_leaving_atom": 111}, {"atoms": "Si2–P4", "group": "PH₂", "length_ang": 2.266, "bond_order": 0.98, "charge": -0.17, "angle_from_the_leaving_atom": 106}], "highest_filled_eV": -9.307, "lowest_empty_eV": 0.944}, "etchant_with_its_waters": {"molecules": "F⁻ + 3 H₂O", "highest_filled_eV": -11.043, "imaginary_modes_counted_as_real_per_cm": ["44i"]}}, "mechanism": "associative: the centre takes a new group, and the bond breaks afterwards", "lowest_path_found": [{"point": "the reactants' complex", "molecules": "Si₂H₇PO + F⁻ + 3 H₂O", "free_energy_at_25_C_kJ_per_mol": {"ωB97M-V": 20.2, "PBE0-D3(BJ)": 15.2, "r²SCAN-D4": 12.5, "LC-ωPBE-D3(BJ)": 23.0, "CCSD(T)": 22.1, "ωB97M-V in C-PCM": 19.2}, "energy_without_thermal_terms_by_ωB97M-V_kJ_per_mol": -47.1, "centre": "Si2", "centre's_charge": 0.86, "centre's_neighbours": [{"atoms": "Si2–H5", "group": "H, which leaves", "length_ang": 1.488, "bond_order": 0.91, "charge": -0.16}, {"atoms": "Si2–O1", "group": "OH", "length_ang": 1.648, "bond_order": 0.79, "charge": -0.95, "hydrogen_bonds_accepted": 0, "angle_from_the_leaving_atom": 107}, {"atoms": "Si2–Si3", "group": "SiH₃", "length_ang": 2.352, "bond_order": 0.94, "charge": 0.33, "angle_from_the_leaving_atom": 110}, {"atoms": "Si2–P4", "group": "PH₂", "length_ang": 2.278, "bond_order": 0.93, "charge": -0.18, "angle_from_the_leaving_atom": 106}]}, {"point": "saddle 1", "what": "Between the two ends of its descents, Si2–F6 forms.", "unstable_mode_per_cm": "90i", "that_mode_mostly_changes": ["Si2–F6"], "free_energy_at_25_C_kJ_per_mol": {"ωB97M-V": 40.8, "PBE0-D3(BJ)": 47.8, "r²SCAN-D4": 38.3, "LC-ωPBE-D3(BJ)": 51.2, "CCSD(T)": 47.1, "ωB97M-V in C-PCM": 36.7}, "energy_without_thermal_terms_by_ωB97M-V_kJ_per_mol": -30.8, "centre": "Si2", "centre's_charge": 0.92, "centre's_neighbours": [{"atoms": "Si2–H5", "group": "H, which leaves", "length_ang": 1.486, "bond_order": 0.87, "charge": -0.19}, {"atoms": "Si2–O1", "group": "OH", "length_ang": 1.666, "bond_order": 0.75, "charge": -0.93, "hydrogen_bonds_accepted": 0, "angle_from_the_leaving_atom": 117}, {"atoms": "Si2–Si3", "group": "SiH₃", "length_ang": 2.343, "bond_order": 0.93, "charge": 0.34, "angle_from_the_leaving_atom": 117}, {"atoms": "Si2–P4", "group": "PH₂", "length_ang": 2.324, "bond_order": 0.84, "charge": -0.26, "angle_from_the_leaving_atom": 97}, {"atoms": "Si2–F6", "group": "F", "length_ang": 2.257, "bond_order": 0.17, "charge": -0.67, "hydrogen_bonds_accepted": 2, "angle_from_the_leaving_atom": 78}]}, {"point": "intermediate 1", "what": "an adduct", "molecules": "Si₂H₇POF⁻ + 3 H₂O", "free_energy_at_25_C_kJ_per_mol": {"ωB97M-V": 24.0, "PBE0-D3(BJ)": 28.2, "r²SCAN-D4": 22.5, "LC-ωPBE-D3(BJ)": 33.4, "CCSD(T)": 27.1, "ωB97M-V in C-PCM": 20.1}, "energy_without_thermal_terms_by_ωB97M-V_kJ_per_mol": -49.1, "centre": "Si2", "centre's_charge": 1.02, "centre's_neighbours": [{"atoms": "Si2–H5", "group": "H, which leaves", "length_ang": 1.493, "bond_order": 0.86, "charge": -0.2}, {"atoms": "Si2–O1", "group": "OH", "length_ang": 1.71, "bond_order": 0.66, "charge": -0.88, "hydrogen_bonds_accepted": 1, "angle_from_the_leaving_atom": 121}, {"atoms": "Si2–Si3", "group": "SiH₃", "length_ang": 2.353, "bond_order": 0.92, "charge": 0.28, "angle_from_the_leaving_atom": 120}, {"atoms": "Si2–P4", "group": "PH₂", "length_ang": 2.419, "bond_order": 0.71, "charge": -0.34, "angle_from_the_leaving_atom": 89}, {"atoms": "Si2–F6", "group": "F", "length_ang": 1.806, "bond_order": 0.38, "charge": -0.66, "hydrogen_bonds_accepted": 1, "angle_from_the_leaving_atom": 88}]}, {"point": "held point 1", "what": "No lower saddle was found for this part, in which Si2–H5 breaks. In its place this is the structure relaxed with Si2–H5 held apart, from which DFT falls to the bonded side when it's let go.", "force_left_on_that_bond_eV_per_ang": 0.1, "free_energy_at_25_C_kJ_per_mol": {"ωB97M-V": 83.1, "PBE0-D3(BJ)": 81.7, "r²SCAN-D4": 71.4, "LC-ωPBE-D3(BJ)": 95.8, "CCSD(T)": 94.1, "ωB97M-V in C-PCM": 74.1}, "energy_without_thermal_terms_by_ωB97M-V_kJ_per_mol": 24.5, "centre": "Si2", "centre's_charge": 1.24, "centre's_neighbours": [{"atoms": "Si2–H5", "group": "H, which leaves", "length_ang": 3.017, "bond_order": 0.06, "charge": -0.56}, {"atoms": "Si2–O1", "group": "OH", "length_ang": 1.64, "bond_order": 0.78, "charge": -0.94, "hydrogen_bonds_accepted": 0, "angle_from_the_leaving_atom": 85}, {"atoms": "Si2–Si3", "group": "SiH₃", "length_ang": 2.351, "bond_order": 0.92, "charge": 0.31, "angle_from_the_leaving_atom": 67}, {"atoms": "Si2–P4", "group": "PH₂", "length_ang": 2.274, "bond_order": 0.92, "charge": -0.19, "angle_from_the_leaving_atom": 75}, {"atoms": "Si2–F6", "group": "F", "length_ang": 1.644, "bond_order": 0.58, "charge": -0.6, "hydrogen_bonds_accepted": 0, "angle_from_the_leaving_atom": 173}], "other_imaginary_modes_counted_as_real_per_cm": ["24i"]}, {"point": "intermediate 2", "what": "an intermediate with the bond broken and a new group on the centre", "molecules": "Si₂H₆POF + H⁻ + 3 H₂O", "free_energy_at_25_C_kJ_per_mol": {"ωB97M-V": 81.7, "PBE0-D3(BJ)": 78.7, "r²SCAN-D4": 67.1, "LC-ωPBE-D3(BJ)": 92.3, "CCSD(T)": 92.0, "ωB97M-V in C-PCM": 69.9}, "energy_without_thermal_terms_by_ωB97M-V_kJ_per_mol": 29.8, "centre": "Si2", "centre's_charge": 1.23, "centre's_neighbours": [{"atoms": "Si2–H5", "group": "H, which leaves", "length_ang": 4.301, "bond_order": 0, "charge": -0.6}, {"atoms": "Si2–O1", "group": "OH", "length_ang": 1.633, "bond_order": 0.82, "charge": -0.91, "hydrogen_bonds_accepted": 1, "angle_from_the_leaving_atom": 63}, {"atoms": "Si2–Si3", "group": "SiH₃", "length_ang": 2.345, "bond_order": 0.93, "charge": 0.34, "angle_from_the_leaving_atom": 161}, {"atoms": "Si2–P4", "group": "PH₂", "length_ang": 2.259, "bond_order": 0.93, "charge": -0.17, "angle_from_the_leaving_atom": 82}, {"atoms": "Si2–F6", "group": "F", "length_ang": 1.641, "bond_order": 0.59, "charge": -0.6, "hydrogen_bonds_accepted": 0, "angle_from_the_leaving_atom": 63}]}, {"point": "saddle 2", "what": "Between the two ends of its descents, H10 moves from O1 to O9 and H20 moves from O9 to H5.", "unstable_mode_per_cm": "1160i", "that_mode_mostly_changes": ["H5–H20", "O9–H20"], "free_energy_at_25_C_kJ_per_mol": {"ωB97M-V": 81.9, "PBE0-D3(BJ)": 75.5, "r²SCAN-D4": 59.4, "LC-ωPBE-D3(BJ)": 92.0, "CCSD(T)": 91.9, "ωB97M-V in C-PCM": 71.9}, "energy_without_thermal_terms_by_ωB97M-V_kJ_per_mol": 35.8, "centre": "Si2", "centre's_charge": 1.23, "centre's_neighbours": [{"atoms": "Si2–H5", "group": "H, which leaves", "length_ang": 4.529, "bond_order": 0, "charge": -0.49}, {"atoms": "Si2–O1", "group": "OH", "length_ang": 1.624, "bond_order": 0.85, "charge": -0.93, "hydrogen_bonds_accepted": 1, "angle_from_the_leaving_atom": 56}, {"atoms": "Si2–Si3", "group": "SiH₃", "length_ang": 2.346, "bond_order": 0.93, "charge": 0.34, "angle_from_the_leaving_atom": 157}, {"atoms": "Si2–P4", "group": "PH₂", "length_ang": 2.26, "bond_order": 0.93, "charge": -0.18, "angle_from_the_leaving_atom": 86}, {"atoms": "Si2–F6", "group": "F", "length_ang": 1.65, "bond_order": 0.57, "charge": -0.59, "hydrogen_bonds_accepted": 1, "angle_from_the_leaving_atom": 67}], "other_changing_bonds": [{"atoms": "O1–H10", "length_ang": 1.053, "bond_order": 0.6}, {"atoms": "H5–H20", "length_ang": 1.097, "bond_order": 0.45}, {"atoms": "O9–H10", "length_ang": 1.459, "bond_order": 0.24}, {"atoms": "O9–H20", "length_ang": 1.167, "bond_order": 0.46}]}, {"point": "the products' complex", "molecules": "Si₂H₅POF⁻ + H₂ + 3 H₂O", "free_energy_at_25_C_kJ_per_mol": {"ωB97M-V": -48.2, "PBE0-D3(BJ)": -42.2, "r²SCAN-D4": -58.3, "LC-ωPBE-D3(BJ)": -38.0, "CCSD(T)": -50.4, "ωB97M-V in C-PCM": -54.9}, "energy_without_thermal_terms_by_ωB97M-V_kJ_per_mol": -89.3, "centre": "Si2", "centre's_charge": 1.26, "centre's_neighbours": [{"atoms": "Si2–H5", "group": "H₂, which leaves", "length_ang": 3.633, "bond_order": 0, "charge": -0.0}, {"atoms": "Si2–O1", "group": "O", "length_ang": 1.585, "bond_order": 1.0, "charge": -1.07, "hydrogen_bonds_accepted": 2}, {"atoms": "Si2–Si3", "group": "SiH₃", "length_ang": 2.357, "bond_order": 0.89, "charge": 0.27}, {"atoms": "Si2–P4", "group": "PH₂", "length_ang": 2.279, "bond_order": 0.87, "charge": -0.23}, {"atoms": "Si2–F6", "group": "F", "length_ang": 1.656, "bond_order": 0.56, "charge": -0.61, "hydrogen_bonds_accepted": 0}]}], "barrier": {"at_25_C_kJ_per_mol": {"ωB97M-V": 83.1, "PBE0-D3(BJ)": 81.7, "r²SCAN-D4": 71.4, "LC-ωPBE-D3(BJ)": 95.8, "CCSD(T)": 94.1, "ωB97M-V in C-PCM": 74.1}, "range_over_the_methods_kJ_per_mol": 24.4, "that_range_as_percent_of_ωB97M-V's_barrier": 29, "by_ωB97M-V_it_runs": "from the separate reactants to held point 1", "its_parts_by_ωB97M-V_kJ_per_mol": {"energy_in_a_vacuum": -52.1, "the_continuum": 76.5, "zero_point_energy": -0.2, "thermal_enthalpy": -4.2, "minus_T_times_entropy": 63.1}, "the_same_rise_by_the_structures'_B3LYP-D4_kJ_per_mol": 103.3}, "rates": [{"celsius": 25, "barrier_by_ωB97M-V_kJ_per_mol": 83.1, "log10_of_the_rate_per_second_with_1_mol_per_L_of_etchant": {"ωB97M-V": -1.8, "PBE0-D3(BJ)": -1.5, "r²SCAN-D4": 0.3, "LC-ωPBE-D3(BJ)": -4.0, "CCSD(T)": -3.7, "ωB97M-V in C-PCM": -0.2}, "log10_of_the_dilute_rate_constant_from_the_separate_reactants_by_ωB97M-V_L_per_mol_s": -1.8}, {"celsius": 80, "barrier_by_ωB97M-V_kJ_per_mol": 94.4, "log10_of_the_rate_per_second_with_1_mol_per_L_of_etchant": {"ωB97M-V": -1.1, "PBE0-D3(BJ)": -0.9, "r²SCAN-D4": 0.6, "LC-ωPBE-D3(BJ)": -3.0, "CCSD(T)": -2.7, "ωB97M-V in C-PCM": 0.2}}], "another_path": {"mechanism": "associative: the centre takes a new group, and the bond breaks afterwards", "points": ["the reactants' complex", "saddle 1", "intermediate 1", {"point": "saddle 3", "what": "Between the two ends of its descents, Si2–H5 breaks, H10 moves from O1 to O9 and H20 moves from O9 to H5.", "unstable_mode_per_cm": "819i", "that_mode_mostly_changes": ["O9–H20", "H5–H20"], "free_energy_at_25_C_kJ_per_mol": {"ωB97M-V": 88.1, "PBE0-D3(BJ)": 80.2, "r²SCAN-D4": 65.1, "LC-ωPBE-D3(BJ)": 95.0, "CCSD(T)": 96.8, "ωB97M-V in C-PCM": 77.6}, "energy_without_thermal_terms_by_ωB97M-V_kJ_per_mol": 28.7, "centre": "Si2", "centre's_charge": 1.16, "centre's_neighbours": [{"atoms": "Si2–H5", "group": "H₂, which leaves", "length_ang": 2.06, "bond_order": 0.21, "charge": -0.3}, {"atoms": "Si2–O1", "group": "OH", "length_ang": 1.664, "bond_order": 0.74, "charge": -0.91, "hydrogen_bonds_accepted": 1, "angle_from_the_leaving_atom": 87}, {"atoms": "Si2–Si3", "group": "SiH₃", "length_ang": 2.339, "bond_order": 0.92, "charge": 0.33, "angle_from_the_leaving_atom": 75}, {"atoms": "Si2–P4", "group": "PH₂", "length_ang": 2.271, "bond_order": 0.91, "charge": -0.19, "angle_from_the_leaving_atom": 78}, {"atoms": "Si2–F6", "group": "F", "length_ang": 1.674, "bond_order": 0.53, "charge": -0.63, "hydrogen_bonds_accepted": 0, "angle_from_the_leaving_atom": 177}], "other_changing_bonds": [{"atoms": "H5–H20", "length_ang": 0.98, "bond_order": 0.49}, {"atoms": "O9–H20", "length_ang": 1.285, "bond_order": 0.37}]}, "the products' complex"], "barrier_at_25_C_kJ_per_mol": {"ωB97M-V": 88.1, "PBE0-D3(BJ)": 80.2, "r²SCAN-D4": 65.1, "LC-ωPBE-D3(BJ)": 95.0, "CCSD(T)": 96.8, "ωB97M-V in C-PCM": 77.6}}, "net_reaction": {"about": "That bond's reaction with the neutral reagent, between separate molecules in the continuum with no explicit water, each at 1 mol/L but for water, which is pure. Against eight measured equilibria, ωB97M-V's net reactions are 28 kJ/mol (109%) too favourable for the four in which HF replaces a borate's OH, and 6 (47%) off on average for the rest. Against the NBS tables (Wagman et al., J. Phys. Chem. Ref. Data 11, Suppl. 2, 1982), ωB97M-V in SMD hydrates a lone HF 14 kJ/mol (43%) too weakly, and a water 4 kJ/mol (16%) too strongly, which by itself makes the side with HF too high.", "smiles": "F + O[SiH]([SiH3])P >> O[Si](F)([SiH3])P + [H][H]", "free_energy_at_25_C_kJ_per_mol": {"ωB97M-V": -114.3, "PBE0-D3(BJ)": -104.2, "r²SCAN-D4": -120.5, "LC-ωPBE-D3(BJ)": -108.1, "CCSD(T)": -111.7, "ωB97M-V in C-PCM": -118.9}, "energy_without_thermal_terms_by_ωB97M-V_kJ_per_mol": -110.0}, "other_saddles_or_held_points": {"about": "These are the structures' own B3LYP-D4 energies, with no thermal terms, above the reactants' complex. None is on the paths above.", "list": [{"between": ["an adduct", "a side reaction's product"], "is_a_saddle": true, "energy_kJ_per_mol": 64.3, "changing_bonds_ang": ["Si–P 3.35"]}, {"between": ["the reactants' complex", "an adduct"], "is_a_saddle": true, "energy_kJ_per_mol": 78.1, "changing_bonds_ang": ["Si–O 2.00", "F–H 1.21", "O–H 1.30", "O–H 1.15", "O–H 1.14"]}]}, "starts_in_the_search": 9408, "doubts": ["Some of these results are doubtful; see the notes after them."], "series": ["Si(SiH₃)(OH)R–H, in which what changes is the group R on the centre", "Si(SiH₃)(PH₂)(OH)–H with each etchant"], "structures_ang": {"the separate cluster": ["O -1.506 -0.118 1.108", "Si 0.086 -0.222 0.619", "Si 0.532 1.762 -0.550", "P 0.553 -2.002 -0.704", "H -1.890 -0.876 1.577", "H 0.977 -0.358 1.804", "H 1.969 1.801 -0.930", "H 0.224 2.951 0.287", "H -0.291 1.823 -1.787", "H -0.563 -1.811 -1.563", "H -0.093 -2.950 0.138"], "the reactants' complex": ["O 1.476 1.702 -0.596", "Si 0.771 1.775 0.892", "Si 1.746 0.286 2.429", "P -1.472 1.403 0.747", "H 0.928 3.173 1.377", "F 0.931 -0.299 -2.007", "O 0.325 -2.373 -0.562", "O -2.358 -2.072 -1.353", "O -1.511 0.232 -2.761", "H 1.286 0.887 -1.171", "H 1.148 0.485 3.777", "H 3.221 0.459 2.543", "H 1.482 -1.120 2.015", "H -1.396 -0.010 0.863", "H -1.686 1.626 2.136", "H 0.511 -2.143 0.361", "H 0.605 -1.573 -1.089", "H -2.196 -1.253 -1.870", "H -1.468 -2.270 -0.984", "H -0.564 0.070 -2.492", "H -1.780 1.014 -2.255"], "saddle 1": ["O -1.413 -0.188 0.651", "Si -0.917 1.179 -0.162", "Si 1.192 2.052 0.368", "P -2.472 2.619 0.792", "H -1.360 1.325 -1.573", "F 0.524 -0.186 -1.236", "O 2.143 -1.817 -0.060", "O -0.851 -2.198 -2.251", "O -0.336 -2.777 0.579", "H -0.946 -1.043 0.521", "H 1.922 2.506 -0.849", "H 2.040 1.035 1.052", "H 1.124 3.229 1.282", "H -1.808 2.843 2.029", "H -1.952 3.793 0.176", "H 2.582 -1.345 0.664", "H 1.589 -1.124 -0.520", "H -0.919 -2.718 -1.432", "H -0.340 -1.404 -1.950", "H -0.428 -3.211 1.440", "H 0.626 -2.574 0.480"], "intermediate 1": ["O -1.239 0.990 -0.886", "Si -1.628 0.118 0.532", "Si 0.000 -1.243 1.549", "P -2.464 -1.661 -0.878", "H -2.985 0.229 1.145", "F -1.125 1.555 1.505", "O 0.770 -0.158 -2.348", "O 1.401 2.587 1.084", "O 2.674 0.689 -0.549", "H -0.893 1.878 -0.704", "H -0.670 -2.367 2.268", "H 0.880 -1.867 0.522", "H 0.903 -0.586 2.543", "H -1.258 -2.310 -1.272", "H -2.740 -2.582 0.172", "H -0.010 0.233 -1.880", "H 0.634 -1.116 -2.290", "H 0.511 2.226 1.270", "H 1.829 1.915 0.506", "H 3.378 1.114 -1.061", "H 2.033 0.356 -1.225"], "held point 1": ["O 0.071 -2.186 0.032", "Si 0.470 -1.404 -1.353", "Si 2.628 -0.473 -1.318", "P -1.198 -0.037 -2.076", "H 0.671 1.045 0.397", "F 0.502 -2.652 -2.424", "O -1.444 2.229 0.799", "O 0.193 -0.607 2.157", "O -2.368 0.470 2.679", "H 0.071 -1.658 0.885", "H 3.206 -0.495 0.049", "H 2.631 0.913 -1.848", "H 3.529 -1.285 -2.192", "H -1.300 -0.641 -3.361", "H -0.325 0.997 -2.504", "H -0.559 1.757 0.604", "H -1.949 2.131 -0.023", "H -0.703 -0.339 2.461", "H 0.437 0.127 1.496", "H -2.449 0.941 3.522", "H -2.113 1.167 2.019"], "intermediate 2": ["O 0.604 -0.491 0.749", "Si -0.665 -1.115 -0.069", "Si -0.145 -3.311 -0.706", "P -2.579 -0.808 1.092", "H -0.493 3.172 0.244", "F -0.878 -0.250 -1.447", "O 1.010 2.762 -1.658", "O 2.636 0.622 -0.947", "O 0.270 1.746 2.003", "H 0.473 0.373 1.276", "H -0.010 -4.149 0.514", "H -1.240 -3.858 -1.548", "H 1.129 -3.360 -1.472", "H -2.252 -1.814 2.043", "H -3.338 -1.678 0.260", "H 0.393 2.947 -0.867", "H 1.484 3.596 -1.794", "H 2.041 0.141 -0.341", "H 2.101 1.406 -1.215", "H -0.073 2.382 1.253", "H -0.467 1.687 2.631"], "saddle 2": ["O 0.239 -0.457 0.918", "Si -0.636 -0.895 -0.378", "Si -0.163 -3.121 -0.946", "P -2.811 -0.349 -0.093", "H 0.277 3.398 0.740", "F -0.168 0.022 -1.669", "O 1.594 2.355 -1.133", "O 2.915 0.356 0.358", "O -0.256 1.688 2.126", "H 0.010 0.434 1.430", "H -0.866 -3.474 -2.207", "H 1.298 -3.328 -1.131", "H -0.646 -4.014 0.139", "H -3.037 -1.404 0.833", "H -3.254 -1.089 -1.224", "H 1.066 2.785 -0.398", "H 0.975 1.712 -1.517", "H 2.085 -0.077 0.641", "H 2.581 1.112 -0.176", "H 0.008 2.571 1.410", "H -1.211 1.774 2.276"], "the products' complex": ["O 0.091 -1.178 0.566", "Si 1.566 -0.608 0.449", "Si 1.875 1.457 1.544", "P 2.282 -0.568 -1.714", "H -0.701 1.521 -1.429", "F 2.661 -1.627 1.159", "O -3.539 -0.831 -0.411", "O -1.908 0.137 1.677", "O -1.255 -2.036 -1.533", "H -0.698 -1.718 -0.758", "H 1.032 2.499 0.896", "H 1.492 1.397 2.983", "H 3.292 1.911 1.469", "H 1.458 0.534 -2.071", "H 3.437 0.225 -1.466", "H -3.070 -0.432 0.356", "H -2.812 -1.275 -0.902", "H -1.112 -0.330 1.279", "H -1.734 1.081 1.550", "H -0.912 -1.551 -2.299", "H -1.446 1.391 -1.345"], "saddle 3": ["O 0.203 -0.359 -1.382", "Si -0.488 -1.251 -0.160", "Si -2.823 -1.393 -0.155", "P 0.647 -1.185 1.806", "H -1.136 0.538 0.630", "F -0.006 -2.746 -0.738", "O 3.037 -0.037 -1.177", "O 2.516 2.348 0.226", "O -0.022 2.122 -0.528", "H 0.117 0.630 -1.271", "H -3.324 -1.179 1.229", "H -3.395 -0.329 -1.025", "H -3.363 -2.700 -0.633", "H 0.746 -2.589 2.016", "H -0.502 -1.017 2.621", "H 2.104 -0.288 -1.335", "H 2.954 0.794 -0.657", "H 1.546 2.347 -0.019", "H 2.532 2.201 1.183", "H -0.694 1.290 0.184", "H -0.649 2.803 -0.815"]}, "notes_on_the_results": {"doubts": ["The highest point of the climb is held point 1, and no saddle, so the barrier is only a rough one."]}, "run_times": ["search by a learned potential (OrbMol-v2) plus a model of solvation, 4 runs (10 to 21 atoms): 25 to 1,160 s each on 16 vCPUs (AMD EPYC, Intel Xeon).", "convergence of saddles, with the descents to their ends, by B3LYP-D4 in C-PCM water, in PySCF, 5 runs (21 atoms): 453 to 703 s each on 8 vCPUs (AMD EPYC).", "relaxation of the lowest candidates by B3LYP-D4 in C-PCM water, in PySCF, 5 runs (21 atoms): 31 to 416 s each on 8 vCPUs (AMD EPYC, Intel Xeon).", "vibrations by B3LYP-D4 in C-PCM water, in PySCF, 8 runs (21 atoms): 283 to 433 s each on 16 vCPUs (AMD EPYC, Intel Xeon).", "relaxation of the lowest candidates by B3LYP-D4 in C-PCM water, in PySCF, 5 runs (2 to 11 atoms): 12 to 149 s each on 4 vCPUs (AMD EPYC, Intel Xeon).", "vibrations by B3LYP-D4 in C-PCM water, in PySCF, 5 runs (2 to 11 atoms): 4 to 178 s each on 4 vCPUs (AMD EPYC, Intel Xeon).", "search by a learned potential (OrbMol-v2) plus a model of solvation, 2 runs (2 atoms): 11 to 13 s each on 4 vCPUs (AMD EPYC).", "def2-TZVPD single points in PySCF, in four functionals in SMD water, and in ωB97M-V also in C-PCM and a vacuum, 13 runs (2 to 21 atoms): 5 to 519 s each on 4 vCPUs (AMD EPYC, Intel Xeon)."]}